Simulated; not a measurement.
{"formula": "Ti6NbAl5", "space_group": "Cmmm", "property": "Bader charges", "method": {"name": "r²SCAN, with Bader's analysis of the density", "program": "our DFT code", "known_error": "In our tests on over 100 crystals, our DFT code's and VASP's mean charges of an element differed by 0.01 e in the median, and by about 0.3 e at most, in perchlorates, where our DFT code's match a calculation with all the electrons."}, "notes": ["Sites are numbered by element in the order of the structure's list, and are given only where an element's atoms differ by 0.05 e or more.", "A Bader charge is not an oxidation state: in a salt it's usually smaller, and in an alloy it also counts how the atoms share the space.", "Our own script averages the atoms' charges, and gives any maximum of the density on a bond between two like atoms of a non-metal or metalloid to those atoms.", "Electrons between the atoms, as in an electride, count as an atom's unless the density has a maximum there."], "caution": "The crystal's structure or ground state is in some doubt; see the notes after the results.", "values": {"mean_charges_e": {"Ti": 0.83, "Nb": -0.59, "Al": -0.88}, "charges_of_unlike_sites_e": {"Ti1": 0.87, "Ti2": 0.81, "Al1": -0.81, "Al2": -0.9, "Al3": -0.89}, "mean_basin_volumes_Å3": {"Ti": 12.8, "Nb": 20.6, "Al": 19.6}}, "structure": {"cell": {"a": 4.536, "b": 13.661, "c": 6.311}, "sites": [["Ti", "4k", 0, 0, 0.2622], ["Ti", "8n", 0, 0.3317, 0.2423], ["Nb", "2b", 0.5, 0, 0], ["Al", "2c", 0.5, 0, 0.5], ["Al", "4i", 0, 0.1547, 0], ["Al", "4j", 0, 0.1702, 0.5]], "relaxed_in": "r²SCAN", "starting_structure": "a calculated one from the Alexandria database"}, "ground_state": {"method": "r²SCAN", "program": "our DFT code", "energy_above_hull_meV_per_atom": 42, "magnetic_order": "ferromagnetic", "kind_of_order_is_decided_in_this_method": false}, "notes_on_the_results": {"notes": ["The remaining notes are on the crystal's structure and ground state.", "The magnetic order is undecided, since the lowest states are too close to rank with confidence. DFT often gives a metal weak moments that the real one lacks, so this one's may not be real."]}, "run_times": {"this_property": ["Our DFT code, r²SCAN single point with Bader charges (12 atoms, 480 k-points, spin-polarised): 61 s on 16 vCPUs (AMD EPYC)."]}}